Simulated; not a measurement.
{"formula": "Li4As2O7", "space_group": "P-1", "property": "Seebeck coefficient against doping and temperature", "of": {"carriers": "electrons"}, "method": {"name": "Boltzmann equation at a constant relaxation time, on r²SCAN's bands with spin–orbit coupling", "program": "The DFT code and BoltzTraP2 26.3.1", "known_error": "In our only tests with gaps over 1 eV in r²SCAN, on three oxides and TiCoSb, whose gaps reach 2.2 eV, it fell short of all 14 measured coefficients, typically by a third."}, "notes": ["BoltzTraP2 interpolated the bands from 131 k-points that symmetry leaves distinct, and misses further points near the edges by about 3 meV.", "Each mass is that of one parabolic band with as many electrons and the same conductivity or Seebeck coefficient.", "The values without an axis are for grains of all orientations side by side. In so low a symmetry the axes are the conductivity's principal ones, which are found anew at each doping and temperature.", "While one sign of carrier conducts, the coefficient depends on how the relaxation time changes with energy, and not on its length. The second set of values has scattering in proportion to the density of states, which in doped crystals missed measurements by more, nearly always falling short, and sometimes had the wrong sign.", "The highest power factor is sought among the dopings of 10¹⁷ to 10²¹ per cm³ that give the coefficient the carriers' own sign, and leave the Fermi level within 0.5 eV of the gap.", "Doping only moves the Fermi level in the static crystal's bands, which is crude at 10²¹ per cm³. Phonon drag and polarons are left out, and whether the crystal can be so doped or so heated isn't calculated.", "The remaining notes are on the crystal's structure and ground state.", "The gap in r²SCAN is typically 20 to 30% too narrow, by our tests."], "caution": "Some of these results are doubtful; see the notes after them.", "structure": {"cell": {"a": 5.272, "b": 7.855, "c": 8.142, "alpha": 63.48, "beta": 89.63, "gamma": 89.53}, "sites": [["Li", "2i", 0.1827, 0.3669, 0.0193], ["Li", "2i", 0.1898, 0.5245, 0.5963], ["Li", "2i", 0.3113, 0.2375, 0.4552], ["Li", "2i", 0.3145, 0.8173, 0.7463], ["As", "2i", 0.1821, 0.945, 0.3235], ["As", "2i", 0.3193, 0.6512, 0.1756], ["O", "2i", 0.1303, 0.052, 0.6528], ["O", "2i", 0.1786, 0.4944, 0.3702], ["O", "2i", 0.1923, 0.6374, 0.9935], ["O", "2i", 0.2459, 0.8821, 0.1443], ["O", "2i", 0.3108, 0.1618, 0.2495], ["O", "2i", 0.3234, 0.7793, 0.5123], ["O", "2i", 0.3682, 0.3776, 0.814]], "relaxed_in": "r²SCAN", "starting_structure": "a calculated one from the Materials Cloud three-dimensional crystals database, as copied in the data set Massive Atomic Diversity"}, "values": {"net_doping_per_cm3": [1e+18, 1e+19, 1e+20, 1e+21], "seebeck_coefficient_microvolt_per_K": {"300 K": [-431, -238, -83, null], "600 K": [-522, -326, -146, -38], "900 K": [-577, -379, -192, -53]}, "seebeck_coefficient_with_scattering_by_density_of_states_microvolt_per_K": {"300 K": [-381, -193, -53, null], "600 K": [-471, -276, -104, -10], "900 K": [-523, -326, -143, -15]}, "seebeck_coefficient_by_axis_microvolt_per_K": {"best conducting": {"300 K": [-431, -238, -83, null], "600 K": [-523, -327, -148, -39], "900 K": [-578, -381, -194, -54]}, "second": {"300 K": [-431, -238, -83, null], "600 K": [-522, -325, -146, -37], "900 K": [-576, -378, -191, -53]}, "third": {"300 K": [-431, -239, -83, null], "600 K": [-522, -325, -146, -38], "900 K": [-576, -378, -191, -52]}}, "conductivity_over_relaxation_time_1e18_per_ohm_m_s": {"300 K": [0.045, 0.45, 4.3, null], "600 K": [0.043, 0.43, 4.1, 33], "900 K": [0.041, 0.41, 4.0, 32]}, "conductivity_over_relaxation_time_by_axis_1e18_per_ohm_m_s": {"best conducting": {"300 K": [0.054, 0.54, 5.2, null], "600 K": [0.052, 0.52, 5.0, 41], "900 K": [0.05, 0.5, 4.9, 40]}, "second": {"300 K": [0.041, 0.41, 3.9, null], "600 K": [0.039, 0.39, 3.7, 29], "900 K": [0.037, 0.37, 3.6, 28]}, "third": {"300 K": [0.04, 0.39, 3.8, null], "600 K": [0.038, 0.38, 3.6, 28], "900 K": [0.036, 0.36, 3.5, 27]}}, "fermi_level_above_the_conduction_band_bottom_eV": {"300 K": [-0.06, 0.0, 0.12, null], "600 K": [-0.19, -0.06, 0.1, 0.5], "900 K": [-0.33, -0.15, 0.07, 0.48]}, "conductivity_mass_in_electron_masses": {"300 K": [0.63, 0.63, 0.66, null], "600 K": [0.66, 0.66, 0.68, 0.86], "900 K": [0.69, 0.69, 0.71, 0.89]}, "seebeck_mass_in_electron_masses": {"300 K": [0.62, 0.62, 0.63, null], "600 K": [0.63, 0.63, 0.64, 0.63], "900 K": [0.64, 0.64, 0.64, 0.6]}, "highest_power_factor_over_relaxation_time_1e10_W_per_m_K2_s": {"300 K": 3.2, "600 K": 8.9, "900 K": 16}, "doping_at_that_power_factor_per_cm3": {"300 K": 4e+19, "600 K": 1e+20, "900 K": 2e+20}, "seebeck_coefficient_at_that_power_factor_microvolt_per_K": {"300 K": -136, "600 K": -134, "900 K": -138}, "gap_of_these_bands_eV": 4.73}, "ground_state": {"method": "r²SCAN", "program": "dft", "energy_above_hull_meV_per_atom": 8, "magnetic_order": "none"}, "notes_on_the_results": {"notes": ["The bands have a gap of 4.73 eV, against a gap of 4.73 eV without spin–orbit coupling.", "Within 0.3 eV of their bottom, the conduction bands have minima at Γ (one valley).", "A null Seebeck coefficient at one doping is where the Fermi level would lie over 0.5 eV beyond the gap, which wasn't calculated."]}, "run_times": {"this_property": ["r²SCAN+SOC single point with band energies, 3 runs (26 atoms, 36 k-points): from 18 s (bands at 7 k-points) to 52 s (bands at 93 k-points) on 16 vCPUs (AMD EPYC), summing to 1.9 min.", "BoltzTraP2, band interpolation and Boltzmann transport (26 atoms, 18 bands, 131 irreducible k-points): 7 s on 4 vCPUs (Intel Xeon).", "BoltzTraP2, band interpolation and search for valleys (26 atoms, 18 bands, 131 irreducible k-points): 3 s on 4 vCPUs (Intel Xeon).", "Together these used 31 vCPU-minutes."]}}